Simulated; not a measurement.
{"formula": "V12Au3Si", "space_group": "Pmmm", "property": "electric field gradients and quadrupole couplings", "method": {"name": "r²SCAN", "program": "dft", "known_error": "These runs use the DFT code's usual PAW data, as the ground state did."}, "notes": ["The gradients are for atoms at rest. Vzz is the tensor's principal value of largest size. A coupling is the size of eQVzz/h, for the isotope's tabulated quadrupole moment Q (Stone, IAEA, INDC(NDS)-0833, 2021). A site's number counts its element's sites in the structure's order.", "Spin–orbit coupling is left out, which can move the gradients at and beside Au. In our tests it moved some heavy elements' by next to nothing, and Bi's in Bi₂Se₃ by over half.", "The gradients are those of the magnetic state, whose order, uneven filling of the orbitals or slight distortion can give a site a gradient or an asymmetry that the structure's symmetry forbids. Where it makes a site's atoms differ, the largest is given. An NQR line leaves out the hyperfine field of that order, which would split it.", "The remaining notes are on the crystal's structure and ground state.", "r²SCAN can give a metal moments that are too large, or that the real one lacks, and can choose the wrong order."], "caution": "Some of these results are doubtful; see the notes after them.", "structure": {"cell": {"a": 4.815, "b": 4.841, "c": 9.658}, "sites": [["V", "2i", 0.2495, 0, 0], ["V", "2j", 0.2627, 0, 0.5], ["V", "2r", 0, 0.5, 0.1243], ["V", "2r", 0, 0.5, 0.375], ["V", "4v", 0.5, 0.2541, 0.2616], ["Au", "1f", 0.5, 0.5, 0], ["Au", "2q", 0, 0, 0.2504], ["Si", "1h", 0.5, 0.5, 0.5]], "relaxed_in": "r²SCAN", "starting_structure": "a calculated one from the Alexandria database"}, "values": {"sites": {"V1": {"Vzz_1e21_V_per_m2": 1.24, "asymmetry": 0.05, "isotope": "51V", "quadrupole_coupling_size_MHz": 1.56, "highest_NQR_line_MHz": 0.335}, "V2": {"Vzz_1e21_V_per_m2": -1.42, "asymmetry": 0.41, "isotope": "51V", "quadrupole_coupling_size_MHz": 1.78, "highest_NQR_line_MHz": 0.375}, "V3": {"Vzz_1e21_V_per_m2": -0.77, "asymmetry": 0.35, "isotope": "51V", "quadrupole_coupling_size_MHz": 0.963, "highest_NQR_line_MHz": 0.204}, "V4": {"Vzz_1e21_V_per_m2": 0.64, "asymmetry": 0.37, "isotope": "51V", "quadrupole_coupling_size_MHz": 0.811, "highest_NQR_line_MHz": 0.171}, "V5": {"Vzz_1e21_V_per_m2": -1.07, "asymmetry": 0.74, "isotope": "51V", "quadrupole_coupling_size_MHz": 1.34, "highest_NQR_line_MHz": 0.271}, "Au1": {"Vzz_1e21_V_per_m2": -4.44, "asymmetry": 0.73, "Vzz_axis": "at 22° to its shortest bond (to V)", "isotope": "197Au", "quadrupole_coupling_size_MHz": 58.7, "highest_NQR_line_MHz": 31.8}, "Au2": {"Vzz_1e21_V_per_m2": 3.01, "asymmetry": 0.33, "Vzz_axis": "towards a neighbouring V", "isotope": "197Au", "quadrupole_coupling_size_MHz": 39.8, "highest_NQR_line_MHz": 20.2}, "Si": {"Vzz_1e21_V_per_m2": -1.26, "asymmetry": 0.5}}}, "ground_state": {"method": "r²SCAN", "program": "dft", "energy_above_hull_meV_per_atom": 12, "magnetic_order": "antiferromagnetic"}, "notes_on_the_results": {"notes": ["By Löwdin's projections in the DFT code, Au1's d orbitals hold 9.44 electrons, and dxy + dx²−y² − (dxz + dyz)/2 − dz² is +0.02, with z along the axis of Vzz; Au2's d orbitals hold 9.42 electrons, and dxy + dx²−y² − (dxz + dyz)/2 − dz² is 0.00, with z along the axis of Vzz. These counts move charge from anions to cations, so they compare only between sites with like neighbours, and to about 0.03 electron. A positive imbalance makes Vzz more positive, but uneven p orbitals, which aren't counted, often outweigh it.", "The gradient at Au1 and Au2 is less sure than the known error says. Those of linear gold(I) were 11 to 38% too small, and those of square-planar gold(III) up to 1.9 mm/s off, most of all where the measured one is near zero.", "At V1, V2, V3, V4, V5 and Si, a coarser mesh of k-points may change the gradient by up to a quarter, or by 0.04 × 10²¹ V/m² where it is small.", "The remaining notes are on the crystal's structure and ground state.", "In its magnetic order, a distortion shifts atoms by up to 0.03 Å, which is averaged out in the structure that is given."]}, "run_times": {"this_property": ["r²SCAN single point with electric field gradients (16 atoms, 858 k-points, spin-polarised): 9.7 min on 16 vCPUs (Intel Xeon).", "r²SCAN single point with electric field gradients on a coarser k-mesh as a check (16 atoms, 384 k-points, spin-polarised): 3.8 min on 16 vCPUs (Intel Xeon).", "r²SCAN single point (16 atoms, 384 k-points, spin-polarised): 3.5 min on 16 vCPUs (AMD EPYC).", "Together these used 4.5 vCPU-hours."]}}